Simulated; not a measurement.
{"formula": "Cd2UO5", "space_group": "C2/c", "property": "phonon spectrum", "method": {"name": "harmonic phonons by finite displacements in r²SCAN", "program": "The DFT code for the forces and phonopy 4.13 for the interpolation, with our own scripts for the force constants and sums", "known_error": "In our tests of r²SCAN on insulators without moments, the highest optical frequency at Γ, without any longitudinal shift, was typically 1.3% from the measured one (91 crystals) and the entropy at 298 K 1.2% (62), with nine in ten within about 6 and 4%, but one soft polar mode was 30% too low."}, "notes": ["The force constants are from frozen waves at 6 distinct wavevectors, on a superlattice that is at least 10 Å across.", "The LO–TO splitting is from Born charges and ε∞ found by perturbation theory with r²SCAN.", "The optical frequencies at Γ are without the shift of the longitudinal modes.", "The sums over the modes are given whether or not the crystal survives to each temperature, and leave out anharmonicity and thermal expansion.", "An instability between the calculated wavevectors could be missed, as could a weak one to a uniform strain.", "The Debye temperature is that of a Debye spectrum with the same mean frequency, and can lie far from the usual one, which rests on the sound waves.", "The dispersion's lines are in the reciprocal axes of the conventional cell, and run from Γ up to the wave that doubles the primitive cell. A point with * is interpolated, which is least sure for the lowest branches, and can make a real mode imaginary. At ζ = 0 the longitudinal modes have their shift for that direction.", "Wavevectors q are in the reciprocal axes of the conventional cell.", "The vibrations are calculated without spin–orbit coupling, which can shift them with such heavy atoms.", "The remaining notes are on the crystal's structure and ground state.", "Where empty 5f levels set the gap, that in r²SCAN can be far narrower than a hybrid functional's, and we haven't tested it against measurement.", "With spin–orbit coupling a gap in r²SCAN is usually too narrow, so it needn't be nearer the real one than the gap without."], "values": {"has_imaginary_modes": false, "highest_frequency_cm-1": 734, "optical_frequencies_at_gamma_cm-1": [32, 65, 68, 69, 79, 101, 101, 106, 122, 128, 145, 145, 147, 149, 165, 192, 195, 197, 203, 208, 220, 223, 235, 240, 247, 266, 279, 331, 361, 369, 378, 389, 409, 428, 435, 450, 469, 482, 487, 513, 588, 617, 627, 716, 719], "highest_longitudinal_frequency_at_gamma_cm-1": 734, "frequencies_at_zone_boundary_cm-1": {"q = (1, 0, 0)": [31, 45, 45, 54, 61, 68, 83, 87, 97, 99, 110, 125, 128, 134, 137, 153, 160, 172, 176, 184, 206, 206, 209, 210, 212, 241, 255, 257, 265, 280, 331, 334, 364, 379, 404, 418, 426, 439, 452, 455, 527, 529, 549, 556, 642, 700, 720, 720], "q = (0, 0, 1/2)": [38, 38, 47, 47, 55, 55, 80, 80, 98, 98, 118, 118, 136, 136, 143, 143, 149, 149, 187, 187, 213, 213, 222, 222, 235, 235, 241, 241, 289, 289, 358, 358, 366, 366, 409, 409, 433, 433, 468, 468, 487, 487, 591, 591, 635, 635, 718, 718], "q = (1, 0, 1/2)": [38, 38, 57, 57, 70, 70, 84, 84, 96, 96, 115, 115, 127, 127, 145, 145, 167, 167, 176, 176, 204, 204, 213, 213, 240, 240, 252, 252, 279, 279, 332, 332, 362, 362, 416, 416, 430, 430, 441, 441, 524, 524, 565, 565, 672, 672, 720, 720], "q = (1/2, 1/2, 0)": [40, 51, 54, 62, 66, 70, 78, 82, 85, 93, 99, 128, 135, 136, 146, 150, 159, 166, 183, 184, 189, 193, 208, 218, 218, 229, 237, 262, 272, 305, 336, 338, 369, 389, 407, 425, 426, 428, 450, 475, 476, 550, 556, 559, 621, 695, 722, 728], "q = (1/2, 1/2, 1/2)": [50, 51, 55, 60, 66, 69, 75, 83, 91, 94, 112, 117, 127, 131, 150, 156, 159, 172, 176, 185, 187, 189, 195, 204, 225, 234, 258, 259, 294, 302, 334, 337, 379, 380, 413, 414, 420, 433, 441, 470, 477, 546, 560, 569, 653, 662, 725, 726]}, "dispersion_cm-1": {"(ζ, 0, 0)": {"ζ = 0": [0, 0, 0, 32, 65, 68, 69, 79, 101, 105, 106, 122, 130, 145, 145, 147, 165, 167, 192, 195, 197, 203, 208, 220, 223, 237, 240, 247, 267, 279, 340, 361, 369, 378, 389, 409, 428, 436, 451, 469, 482, 487, 587, 590, 627, 707, 716, 719], "ζ = 1/2*": [26, 29, 36, 60, 64, 67, 72, 75, 99, 102, 109, 123, 129, 135, 142, 154, 164, 166, 183, 189, 204, 207, 210, 213, 218, 240, 244, 255, 265, 279, 337, 346, 367, 377, 396, 427, 427, 436, 443, 467, 486, 511, 573, 581, 634, 703, 718, 720], "ζ = 1": [31, 45, 45, 54, 61, 68, 83, 87, 97, 99, 110, 125, 128, 134, 137, 153, 160, 172, 176, 184, 206, 206, 209, 210, 212, 241, 255, 257, 265, 280, 331, 334, 364, 379, 404, 418, 426, 439, 452, 455, 527, 529, 549, 556, 642, 700, 720, 720]}, "(0, ζ, 0)": {"ζ = 0": [0, 0, 0, 32, 65, 68, 69, 82, 101, 101, 106, 122, 127, 145, 146, 149, 154, 184, 192, 195, 197, 203, 208, 220, 223, 235, 240, 256, 266, 281, 331, 361, 369, 389, 409, 411, 435, 450, 457, 469, 482, 487, 513, 588, 617, 716, 719, 734], "ζ = 1/2*": [40, 49, 54, 58, 68, 72, 80, 82, 84, 93, 103, 133, 135, 136, 140, 154, 155, 156, 180, 185, 191, 205, 207, 210, 220, 228, 238, 264, 271, 303, 332, 343, 366, 400, 402, 425, 427, 440, 441, 460, 493, 515, 557, 583, 625, 691, 722, 728], "ζ = 1": [31, 45, 45, 54, 61, 68, 83, 87, 97, 99, 110, 125, 128, 134, 137, 153, 160, 172, 176, 184, 206, 206, 209, 210, 212, 241, 255, 257, 265, 280, 331, 334, 364, 379, 404, 418, 426, 439, 452, 455, 527, 529, 549, 556, 642, 700, 720, 720]}, "(0, 0, ζ)": {"ζ = 0": [0, 0, 0, 32, 65, 68, 73, 79, 101, 106, 109, 122, 129, 145, 145, 147, 150, 165, 192, 195, 203, 208, 220, 223, 226, 236, 240, 247, 279, 284, 358, 361, 369, 378, 389, 409, 428, 440, 469, 480, 482, 487, 587, 593, 627, 643, 716, 719], "ζ = 1/4*": [20, 23, 38, 45, 60, 63, 66, 85, 97, 105, 111, 122, 132, 143, 144, 144, 149, 158, 189, 191, 206, 215, 218, 225, 226, 236, 240, 246, 283, 288, 359, 359, 366, 372, 395, 415, 425, 439, 468, 473, 486, 487, 589, 593, 629, 640, 717, 719], "ζ = 1/2": [38, 38, 47, 47, 55, 55, 80, 80, 98, 98, 118, 118, 136, 136, 143, 143, 149, 149, 187, 187, 213, 213, 222, 222, 235, 235, 241, 241, 289, 289, 358, 358, 366, 366, 409, 409, 433, 433, 468, 468, 487, 487, 591, 591, 635, 635, 718, 718]}}, "density_of_states": {"bin_width_cm-1": 40, "percent_of_modes": [2, 12, 10, 11, 10, 9, 6, 3, 4, 4, 8, 4, 3, 3, 2, 2, 2, 2, 3]}, "mean_frequency_cm-1": 280, "mean_frequency_by_element_cm-1": {"Cd": 119, "U": 157, "O": 369}, "debye_temperature_of_the_mean_frequency_K": 537, "widest_gap_cm-1": 20, "branch_groups": [{"branches": 30, "range_cm-1": [0, 306], "kinetic_energy_percent": {"O": 43, "Cd": 39, "U": 18}}, {"branches": 18, "range_cm-1": [326, 734], "kinetic_energy_percent": {"O": 95}}], "zero_point_energy_meV_per_atom": 52.1, "vibrational_free_energy_meV_per_atom": {"50 K": 51, "100 K": 48, "200 K": 33, "298 K": 10, "600 K": -101, "1000 K": -305}, "vibrational_entropy_J_per_K_mol_atoms": {"50 K": 3.4, "100 K": 9.1, "200 K": 19.2, "298 K": 26.9, "600 K": 42.5, "1000 K": 54.9}, "isochoric_heat_capacity_J_per_K_mol_atoms": {"50 K": 5.6, "100 K": 11.2, "200 K": 17.7, "298 K": 20.7, "600 K": 23.7, "1000 K": 24.5}, "isochoric_specific_heat_at_298_K_J_per_g_K": 0.305, "mean_on_site_force_constant_N_per_m": {"Cd": 130, "U": 613, "O": 159}, "rms_displacement_along_one_axis_at_298_K_Å": {"Cd": 0.111, "U": 0.077, "O": 0.117}, "rms_displacement_along_one_axis_at_0_K_Å": {"Cd": 0.042, "U": 0.028, "O": 0.064}, "rms_displacement_by_axis_at_298_K_Å": {"Cd": {"a": 0.09, "b": 0.097, "c": 0.13}, "U": {"a": 0.076, "b": 0.078, "c": 0.073}, "O": {"a": 0.112, "b": 0.115, "c": 0.12}}}, "structure": {"cell": {"a": 11.642, "b": 5.368, "c": 8.045, "beta": 111.25}, "sites": [["Cd", "8f", 0.1503, 0.4813, 0.2776], ["U", "4a", 0, 0, 0], ["O", "4e", 0, 0.1943, 0.25], ["O", "8f", 0.0906, 0.2954, 0.9681], ["O", "8f", 0.1656, 0.1723, 0.6377]], "relaxed_in": "r²SCAN", "starting_structure": "a calculated one from the Materials Project"}, "ground_state": {"method": "r²SCAN", "program": "dft", "energy_above_hull_meV_per_atom": 22, "magnetic_order": "none"}, "notes_on_the_results": {"notes": ["The zone's boundary is listed only where a wave doubles the cell. The softest mode there has 60% of its kinetic energy on Cd and 33% on U, and moves the atoms mostly along c. Cd moves furthest."]}, "run_times": {"this_property": ["r²SCAN single point (16 atoms, 120 k-points): 24 s on 4 vCPUs (AMD EPYC).", "r²SCAN single point, 118 runs: from 12 s (16 atoms, 120 k-points) to 39 s (32 atoms, 60 k-points) on 16 vCPUs (AMD EPYC), summing to 56 min.", "r²SCAN DFPT permittivity and Born charges with their ground state (16 atoms, 72 k-points, 288-point k-mesh for the field's response in a reduced basis): 14 min on 4 vCPUs (Intel Xeon 6975P-C).", "phonopy, phonon spectrum and thermal properties from given force constants (16 atoms): 21 s on 4 vCPUs (Intel Xeon).", "phonopy, phonon density of states from given force constants (16 atoms): 10 s on 4 vCPUs (Intel Xeon).", "phonopy, phonon dispersion from given force constants (16 atoms): 2 s on 4 vCPUs (Intel Xeon).", "Together these used 16 vCPU-hours."]}}